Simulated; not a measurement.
{"formula": "Ti5Mn4Pd", "space_group": "P4/mmm", "property": "altermagnetism and spin splitting", "method": {"name": "r²SCAN", "program": "dft", "known_error": "Its classing of a given order agreed with a second analysis for all 137 antiferromagnets in our tests, so it is as sure as the calculated order and structure."}, "notes": ["The remaining notes are on the crystal's structure and ground state.", "r²SCAN can give a metal moments that are too large, or that the real one lacks, and can choose the wrong order."], "caution": "The crystal's structure or ground state is in some doubt; see the notes after the results.", "values": {"is_altermagnet": false, "largest_spin_moment_within_a_sphere_μB": 2.17}, "structure": {"cell": {"a": 3.016, "c": 15.242}, "sites": [["Ti", "1a", 0, 0, 0], ["Ti", "2g", 0, 0, 0.2014], ["Ti", "2g", 0, 0, 0.3876], ["Mn", "2h", 0.5, 0.5, 0.0983], ["Mn", "2h", 0.5, 0.5, 0.2996], ["Pd", "1d", 0.5, 0.5, 0.5]], "relaxed_in": "r²SCAN", "starting_structure": "a calculated one from the Open Quantum Materials Database"}, "ground_state": {"method": "r²SCAN", "program": "dft", "energy_above_hull_meV_per_atom": 0, "magnetic_order": "antiferromagnetic", "kind_of_order_is_decided_in_this_method": false}, "notes_on_the_results": {"notes": ["In the calculated order, spins are parallel out to 12.07 Å, and opposed in all of the Mn1–Mn1 pairs at 12.25 Å and in none at 12.44 Å. That leaves out the Mn atoms with smaller moments. An element's sites are numbered as they come in the structure. The real crystal's pattern can be another.", "It isn't an altermagnet, since a translation takes one spin's atoms to the other's, which makes the two spins' bands the same at every k-point. None of the orders that were searched is one.", "The remaining notes are on the crystal's structure and ground state.", "The magnetic order is undecided, since the lowest states are too close to rank with confidence."]}}